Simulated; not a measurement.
{"formula": "C18H20CdN6O8", "space_group": "P-1", "property": "refractive index and optical absorption", "method": {"name": "r²SCAN+rVV10 by independent particles, moved to HSE06's gap, without excitons, local fields, phonons or spin–orbit coupling", "program": "dft", "known_error": "In our tests on three crystals of molecules or rare-gas atoms the refractive index was 6 to 9% too high, partly because their relaxed cells are denser than the measured ones."}, "notes": ["Local fields, which are strong in a molecule or a molecular ion, would lower the index most along its bonds, and can halve the birefringence, though they hardly changed a carbonate's.", "The onsets rest on HSE06's gap, which is too narrow in such crystals, and leave out excitons, which lower a real edge and so take back much of that error, or reverse it. In our two tests, that gap lay 0.3 and 0.4 eV above the measured edge of absorption.", "Coordinates of k are in the reciprocal axes of the conventional cell.", "The remaining notes are on the crystal's structure and ground state.", "In a crystal of molecules, the gap in r²SCAN+rVV10 was typically 35 to 45% narrower than by G₀W₀ in our tests."], "values": {"refractive_index_at_long_wavelengths": 1.81, "electronic_permittivity": 3.27, "refractive_index_at_589_nm": 1.86, "refractive_index_at_589_nm_by_polarisation": {"at 11° from b": 1.54, "at 25° from a": 1.91, "at 25° from c": 2.1}, "birefringence_at_long_wavelengths": 0.478, "birefringence_at_589_nm": 0.56, "abbe_number": 19, "onset_of_direct_absorption_at_1_per_μm_eV": 4.07, "onset_above_band_gap_eV": 0.04, "onset_of_direct_absorption_at_10_per_μm_eV": 4.07, "direct_absorption_at_589_nm_per_μm": 0, "efficiency_of_an_ideal_solar_cell_0.5_μm_thick_by_direct_absorption_percent": 0.0}, "structure": {"cell": {"a": 5.802, "b": 6.837, "c": 12.226, "alpha": 82.02, "beta": 88.47, "gamma": 77.01}, "sites": [["Cd", "1a", 0, 0, 0], ["C", "2i", 0.0063, 0.2233, 0.5306], ["C", "2i", 0.0338, 0.8525, 0.266], ["C", "2i", 0.0802, 0.3114, 0.3377], ["C", "2i", 0.1646, 0.2302, 0.4435], ["C", "2i", 0.162, 0.6149, 0.6813], ["C", "2i", 0.236, 0.7124, 0.4877], ["C", "2i", 0.2682, 0.5271, 0.793], ["C", "2i", 0.3164, 0.6303, 0.593], ["C", "2i", 0.3295, 0.0262, 0.7698], ["O", "2i", 0.1387, 0.5392, 0.8778], ["O", "2i", 0.2311, 0.1846, 0.0745], ["O", "2i", 0.3386, 0.7313, 0.0143], ["O", "2i", 0.4869, 0.4477, 0.7959], ["N", "2i", 0.0903, 0.1495, 0.6394], ["N", "2i", 0.1128, 0.0694, 0.8179], ["N", "2i", 0.3241, 0.073, 0.6618], ["H", "2i", 0.1138, 0.3035, 0.0947], ["H", "2i", 0.2045, 0.3199, 0.2703], ["H", "2i", 0.2219, 0.7924, 0.2602], ["H", "2i", 0.3562, 0.2342, 0.0319], ["H", "2i", 0.2861, 0.6342, 0.9734], ["H", "2i", 0.3513, 0.1696, 0.4586], ["H", "2i", 0.3613, 0.7296, 0.4218], ["H", "2i", 0.4007, 0.6558, 0.0885], ["H", "2i", 0.4916, 0.9596, 0.8155], ["H", "2i", 0.5034, 0.5788, 0.6094]], "relaxed_in": "r²SCAN+rVV10", "starting_structure": "a measured one from the Crystallography Open Database"}, "ground_state": {"method": "r²SCAN+rVV10", "program": "dft", "energy_above_hull_meV_per_atom": 181, "magnetic_order": "none"}, "notes_on_the_results": {"notes": ["Every transition is moved up by 0.75 eV, which makes the least direct gap 4.07 eV, as in HSE06. The band gap in HSE06 is 4.03 eV, and without phonons nothing is absorbed between the two.", "The transition across r²SCAN+rVV10's least direct gap, at a point near k = (0.39, 0.05, 0.19), is allowed: its Kane energy 2|p|²/m is 1.49 eV, as a mean over polarisations.", "Some polarisation reaches 1 per μm at 4.07 eV, and at 5.14 eV all of them do, a spread of 1.07 eV. The first polarisation lies at 34° from c and the last at 4° from b, 74° apart.", "Up to 11 eV, the mean ε₂, smoothed by 0.1 eV, has 5 peaks, of which the lowest in energy and the most prominent are 2.6 at 4.2 eV, 3.0 at 5.1 eV, 2.8 at 6.0 eV and 2.6 at 8.4 eV.", "The remaining notes are on the crystal's structure and ground state.", "Its volume ends 8% smaller than in the measured structure from which it began. The calculation leaves out thermal and zero-point expansion."]}, "run_times": {"this_property": ["HSE06 single point with band energies (53 atoms, 18 k-points, bands at 8 k-points): 26 s on 16 vCPUs (AMD EPYC).", "r²SCAN+rVV10 single point with independent-particle optics (53 atoms, 40 k-points, 20-point k-mesh for the optics, 215 bands, k·p interpolation between the k-points): 42 s on 16 vCPUs (AMD EPYC).", "r²SCAN+rVV10 single point with independent-particle optics (53 atoms, 40 k-points, 1 k-point for the optics, 72 empty bands): 23 s on 16 vCPUs (AMD EPYC).", "Together these used 24 vCPU-minutes."]}}